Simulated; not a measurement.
{"formula": "CrMn6SnN2", "space_group": "P4/mmm", "property": "magnetocrystalline anisotropy and orbital moments", "method": {"name": "r²SCAN with spin–orbit coupling, in the projected form, by second variation, summed by tetrahedra", "program": "dft", "known_error": "On 20 ferromagnetic metals in our tests, given their measured structures and orders, it had the measured easy direction for 16 and the anisotropy constant within a factor of two for 10, but another order can reverse its sign. r²SCAN has no unique form for spins that can tilt. On 60 random magnets with small cells, in the DFT code but with smearing, older PAW data and coarser k-meshes, the spin–orbit part in its multicollinear form, which we trust less, differed from the projected form's by a median of 21%, and had the other sign for 6. In the projected form, second variation came within 10% of self-consistent runs for 56 of the 58 of those that had both."}, "notes": ["The anisotropy field is 2K/M, the magnetic hardness is √(K/μ₀M²), and the bound on the energy product is for a coercivity as large as that field.", "The anisotropy is for 0 K, and includes the dipolar energy. We haven't tested the orbital moments against measurements.", "The remaining notes are on the crystal's structure and ground state.", "r²SCAN can give a metal moments that are too large, or that the real one lacks, and can choose the wrong order.", "r²SCAN's large moments on Mn made several metals' volumes over 5% too large in our tests."], "caution": "Some of these results are doubtful; see the notes after them.", "structure": {"cell": {"a": 4.074, "c": 7.934}, "sites": [["Cr", "1a", 0, 0, 0], ["Mn", "1b", 0, 0, 0.5], ["Mn", "1c", 0.5, 0.5, 0], ["Mn", "4i", 0, 0.5, 0.243], ["Sn", "1d", 0.5, 0.5, 0.5], ["N", "2g", 0, 0, 0.2498]], "relaxed_in": "r²SCAN", "starting_structure": "a calculated one, made by putting other elements into a structure from the Materials Project or the Crystallography Open Database and relaxing it with the learned potential PET-OMat"}, "values": {"anisotropy_constant_MJ_per_m3": 0.25, "anisotropy_energy_meV_per_magnetic_atom": 0.029, "easy_axis": "c", "hard_axis": "a", "direction_is_clear_of_the_k_point_error": true, "anisotropy_field_T": 1.5, "magnetic_hardness_parameter": 1.38, "bound_on_the_energy_product_kJ_per_m3": 33, "spin_magnetisation_T": 0.4, "orbital_moments_μB": {"spins along c": {"Cr": -0.014, "Mn1": 0.033, "Mn2": 0.008, "Mn3": 0.008, "N": 0.0}, "spins along b": {"Cr": -0.018, "Mn1": 0.011, "Mn2": 0.009, "Mn3": 0.016, "N": 0.002}}}, "ground_state": {"method": "r²SCAN", "program": "dft", "energy_above_hull_meV_per_atom": 37, "magnetic_order": "ferrimagnetic"}, "notes_on_the_results": {"notes": ["In the calculated order, spins are opposed in half of the Cr–Mn3 pairs at 2.80 Å and in half of the Mn2–Mn3 pairs at 2.80 Å. An element's sites are numbered as they come in the structure. The real crystal's pattern can be another.", "Spin–orbit coupling is added to the collinear state by second variation. In r²SCAN the spin moments within atomic spheres are Cr −2.45; Mn1 3.11; Mn2 4.02; Mn3 3.16 and −3.21 μB. The magnetic atoms are taken to be those of Cr, Mn1, Mn2 and Mn3.", "The easiest direction is c. Spins along b cost 0.0290 meV per magnetic atom more, and along a, the hardest, 0.0324. The barrier between the first two is K = 0.247 MJ/m³, to within about 0.018 from the k-points and how they are summed. The order has less symmetry than the crystal, and these directions are for one of its domains.", "In meV per magnetic atom, the energy along b less that along c is made of +0.0072 from spin–orbit coupling in second variation with smearing, −0.0036 from removing the smearing and +0.0254 from the dipolar fields between the atoms (without a sample's shape). Half the change in each element's spin–orbit energy is Cr −0.0293, Mn −0.0117, Sn +0.0451, N +0.0006. That splits what two elements cause together equally between them, and would add up to the first part if second order were exact.", "Orbital moments are means over a site's atoms, projected on orthogonalised (Löwdin) atomic orbitals, in second variation, and positive where parallel to the atom's spin.", "The elements' parts nearly cancel, so second variation may be far off a self-consistent result.", "The dipolar part is summed over the spin density of the run without spin–orbit coupling. It leaves out each atom's field on itself, taking an atom to be all the points that lie nearest to it. With touching spheres as the atoms, it would be +0.0217 meV per magnetic atom, in place of +0.0254.", "In its projected form, r²SCAN sees the spin density only along the direction that is being tested, so a tilt of the spins away from that direction has no exchange field.", "The finest k-mesh has 3,240 points. The directions' energies are summed on it by tetrahedra, which have no smearing but converge more slowly with the k-mesh. The density, the spin and orbital moments and the elements' shares have a Gaussian smearing of 0.1 eV. The PAW data and the cutoff, of 561 eV, are the defaults of the DFT code.", "The remaining notes are on the crystal's structure and ground state.", "In its magnetic order, a distortion strains the crystal by up to 1.4% and shifts atoms by up to 0.06 Å, which is averaged out in the structure that is given."]}, "run_times": {"this_property": ["r²SCAN single point (10 atoms, 405 k-points, spin-polarised): 35 s on 4 vCPUs (Intel Xeon).", "NumPy and SciPy, dipolar sum over the spin density: 5 s on 4 vCPUs (Intel Xeon).", "r²SCAN single point with force-theorem magnetic anisotropy, continued from the converged state (10 atoms, 405 k-points, 3,240-point k-mesh for the non-self-consistent bands, spin-polarised): 4.9 min on 4 vCPUs (Intel Xeon).", "Together these used 22 vCPU-minutes."]}}